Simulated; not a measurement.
{"formula": "NbHPo2", "space_group": "R3m", "property": "refractive index and optical absorption", "method": {"name": "r²SCAN with spin–orbit coupling, by independent particles, with the shift that would give HSE06's gap without the coupling, and without excitons, local fields or phonons", "program": "dft", "known_error": "In our tests it missed 15 measured gaps of compounds of Tl, Pb or Bi by 0.4 eV on average, mostly too low, and eight refractive indices were 4% too high."}, "notes": ["Each transition is smeared by 0.1 eV, which limits how well an onset is placed.", "Local fields would lower the index and the absorption most for light polarised perpendicular to its layers. In our tests on four layered semiconductors, that index less the one within the layers was 0.2 to 0.6 too high, so a large birefringence may be half the real one, and a small one many times too small or of the wrong sign.", "The remaining notes are on the crystal's structure and ground state.", "Nearly all the compounds of Po from which the hull is built are copies of like elements' compounds, so a missing competing phase is likelier than usual.", "Without spin–orbit coupling, the gap in r²SCAN+rVV10 of a compound of Pb, Bi or Po can be far wider than the real one, as it is in PbTe and Bi₂Te₃.", "With spin–orbit coupling a gap in r²SCAN+rVV10 is usually too narrow, so it needn't be nearer the real one than the gap without."], "structure": {"cell": {"a": 3.67, "c": 22.648}, "sites": [["Nb", "3a", 0, 0, 0], ["H", "3a", 0, 0, 0.333], ["Po", "3a", 0, 0, 0.5777], ["Po", "3a", 0, 0, 0.7555]], "relaxed_in": "r²SCAN+rVV10", "starting_structure": "a guess, made by putting other elements into another crystal's structure, with its cell estimated from like compounds, by learned potentials and a fit to DFT's volumes"}, "values": {"refractive_index_at_long_wavelengths": 4.03, "electronic_permittivity": 16.2, "refractive_index_at_589_nm": 5.41, "refractive_index_at_589_nm_by_polarisation": {"across c": 5.97, "along c": 4.12}, "birefringence_at_long_wavelengths": 0.498, "birefringence_at_589_nm": 1.849, "abbe_number": null, "onset_of_direct_absorption_at_1_per_μm_eV": 1.27, "onset_above_band_gap_eV": 0.4, "onset_of_direct_absorption_at_10_per_μm_eV": 1.59, "direct_absorption_at_589_nm_per_μm": 34, "efficiency_of_an_ideal_solar_cell_0.5_μm_thick_by_direct_absorption_percent": 19.8}, "ground_state": {"method": "r²SCAN+rVV10", "program": "dft", "energy_above_hull_meV_per_atom": 0, "magnetic_order": "none"}, "notes_on_the_results": {"notes": ["Every transition is moved up by 0.31 eV, which without the coupling would make the least direct gap 1.65 eV, as in HSE06. The coupling narrows r²SCAN's least direct gap by 0.43 eV, to 0.91 eV, which the shift makes 1.22 eV. It narrows r²SCAN's band gap by 0.17 eV, and the same change turns the 1.04 eV in HSE06 into 0.87 eV.", "The polarisations' onsets lie close together: their spread, from where one reaches 1 per μm to where all do, is 0.07 eV.", "Up to 8 eV, the mean ε₂, smoothed by 0.1 eV, has peaks of 24 at 2.4 eV, 19 at 3.4 eV and 19 at 4.0 eV.", "Light of 589 nm lies above the direct gap, so the index there is the real part of a complex one, which we haven't tested and which can change fast with the wavelength. The mean index doesn't rise from 656 nm to 486, where it is 5.09 and 3.77, so it has no Abbe number.", "Sunlight (AM1.5G) offers 52.1 mA/cm² above the band gap of 0.87 eV, of which a film 500 nm thick on a mirror, with no reflection at its front, absorbs 37.3 by direct transitions. With only the radiative loss of a perfect absorber with that gap, a film's efficiency would be 19.8%. With so indirect a gap a real film also absorbs with a phonon's help, as silicon does, and could be far more efficient.", "Without the coupling, by the same functional and shift, absorption would reach 1 per μm at 1.65 eV, which is 0.61 eV above its band gap of 1.04 eV; at 589 nm the absorption would be 17 per μm and the index 4.92; a film's efficiency would be 16.1%."]}, "run_times": {"this_property": ["r²SCAN single point, 2 runs (4 atoms): 4 s (100 k-points) and 6 s (400 k-points) on 4 vCPUs (AMD EPYC).", "r²SCAN single point with band energies, 4 runs (4 atoms, 338 k-points): from 7 s (bands at 8 k-points) to 16 s (bands at 156 k-points) on 4 vCPUs (AMD EPYC), summing to 46 s.", "HSE06 single point with band energies (4 atoms, 200 k-points, bands at 4 k-points): 34 s on 16 vCPUs (AMD EPYC).", "HSE06 single point (4 atoms, 200 k-points): 20 s on 16 vCPUs (AMD EPYC).", "r²SCAN+SOC single point with band energies (4 atoms, 200 k-points, with a search for the band edges over many further k-points): 25 s on 16 vCPUs (AMD EPYC).", "r²SCAN+SOC single point with independent-particle optics (4 atoms, 400 k-points, 25,600-point k-mesh for the optics, 46 empty bands): 21 min on 16 vCPUs (Intel Xeon).", "r²SCAN single point with independent-particle optics (4 atoms, 400 k-points, 25,600-point k-mesh for the optics, 23 empty bands): 1.9 min on 16 vCPUs (AMD EPYC).", "r²SCAN single point with independent-particle optics (4 atoms, 432 k-points, 23 empty bands, k·p interpolation between the k-points): 3.2 min on 4 vCPUs (AMD EPYC).", "Together these used 6.6 vCPU-hours."]}}